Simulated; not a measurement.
{"formula": "Ba2BiInSe5", "space_group": "Cmc2_1", "property": "relaxed structure and ground state", "method": {"name": "AM05", "program": "VASP 6.6.1", "in_general": "The crystal is relaxed with density functional theory in VASP, a plane-wave PAW code, using AM05, a GGA functional, with spin. DFT starts from a learned potential's guess (PET-MAD or PET-OMat) where that lies near the starting structure, and from the starting structure too where the guess goes far. A few collinear magnetic orders are tried wherever a moment survives, and the relaxation keeps the starting symmetry unless such an order lowers it. All this is at 0 K, for perfectly ordered crystals, without zero-point energy, spin–orbit coupling, a Hubbard U or long-range dispersion forces. VASP gives the energies, forces and stresses, and our own optimiser moves the atoms and the cell, with the stress corrected for the finite cutoff.", "caveats": ["Spin–orbit coupling, which is left out, may narrow or close this gap. In our tests on 266 insulators with bismuth, pooled over methods from PBE and r²SCAN to hybrids and G₀W₀, it took 0.45 eV off the gap in the median, and up to 1.7."]}, "structure": {"cell": {"a": 4.308, "b": 19.178, "c": 13.15}, "sites": [["Ba", "4a", 0, 0.1135, 0], ["Ba", "4a", 0, 0.1275, 0.3735], ["Bi", "4a", 0, 0.2166, 0.6621], ["In", "4a", 0, 0.4403, 0.2414], ["Se", "4a", 0, 0.0465, 0.6282], ["Se", "4a", 0, 0.2834, 0.0151], ["Se", "4a", 0, 0.3122, 0.3188], ["Se", "4a", 0, 0.3582, 0.6845], ["Se", "4a", 0, 0.4969, 0.9123]], "relaxed_in": "AM05", "starting_structure": "a measured one from the Crystallography Open Database", "before_relaxation": {"space_group": "Cmc2_1", "cell": {"a": 4.328, "b": 19.117, "c": 13.181}, "sites": [["Ba", "4a", 0, 0.1128, 0], ["Ba", "4a", 0, 0.1284, 0.3758], ["Bi", "4a", 0, 0.218, 0.6638], ["In", "4a", 0, 0.4408, 0.2426], ["Se", "4a", 0, 0.0444, 0.6325], ["Se", "4a", 0, 0.2837, 0.0185], ["Se", "4a", 0, 0.3123, 0.321], ["Se", "4a", 0, 0.3587, 0.6855], ["Se", "4a", 0, 0.4965, 0.9127]]}}, "values": {"volume_Å3_per_atom": 30.18, "density_g_per_cm3": 6.07, "formation_energy_eV_per_atom": -1.219, "band_gap_eV": 1.06, "least_direct_gap_eV": 1.27, "magnetic_order": "none"}, "measured": ["Measured at an unlisted temperature: a = 4.328 Å, b = 19.117 Å and c = 13.181 Å (Lin et al., Journal of Materials Chemistry, 2012; COD 7215114). The relaxed volume is 0.4% smaller. In the measured cell, the relaxed fractional coordinates put every atom within 0.06 Å of its measured place."], "notes_on_the_results": {"notes": ["Relaxed Ba₂BiInSe₅: space group Cmc2_1, 18 atoms in the primitive cell, 30.18 Å³ per atom, 6.07 g/cm³", "Neighbours: Ba1 and Ba2 have 8 Se at 3.25 to 3.69 Å. Bi has 6 Se at 2.73 to 3.29 Å [BiSe₆ octahedron, uneven bonds, angles 85 to 96°]. In has 4 Se (1 at 2.55, 2 at 2.63 and 1 at 2.66 Å) [InSe₄ tetrahedron, angles 96 to 117°]. Se1 has 2 In at 2.63 Å (110° apart), 1 Bi at 3.29 Å and 2 Ba at 3.50 and 3.69 Å. Se2 has 2 Bi at 2.89 Å (96° apart) and 3 Ba (1 at 3.26 and 2 at 3.32 Å). Se3 has 1 In at 2.66 Å, 2 Bi at 3.03 Å and 3 Ba (2 at 3.51 and 1 at 3.61 Å). Se4 has 1 Bi at 2.73 Å and 4 Ba (2 at 3.29 and 2 at 3.30 Å). Se5 has 1 In at 2.55 Å and 4 Ba (2 at 3.25 and 2 at 3.31 Å). The shortest Bi–In distance is 3.84 Å.", "Formation energy: −1.219 eV per atom, from bcc Ba (space group Im-3m), rhombohedral Bi (space group R-3m), tetragonal In (space group I4/mmm) and trigonal Se (space group P3_121).", "Magnetism: no moments survive from a start with parallel spins.", "Band gap (AM05): 1.06 eV, indirect, from a point near k = (0.26, 1, 0) to Γ. The least direct gap is 1.27 eV, at Γ. Spin–orbit coupling, which is left out, may narrow or close this gap. In our tests on 266 insulators with bismuth, pooled over methods from PBE and r²SCAN to hybrids and G₀W₀, it took 0.45 eV off the gap in the median, and up to 1.7. Here k is in the reciprocal axes of the conventional cell."]}, "run_times": {"this_calculation": ["VASP, AM05 single point, 2 runs (18 atoms): 69 s (10 k-points, spin-polarised, light settings) and 90 s (40 k-points) on 32 vCPUs (Intel Xeon).", "The learned potential PET-OMat, finite-difference Hessian to precondition DFT's relaxation (18 atoms): 11 s on 4 vCPUs (AMD EPYC).", "VASP, AM05 relaxation (18 atoms, 10 k-points, 3 steps): 3.2 min on 32 vCPUs (AMD EPYC).", "VASP, AM05 single point with band energies (18 atoms, 20 k-points, bands at 68 k-points): 4.5 min on 32 vCPUs (Intel Xeon).", "Together these used 5.5 vCPU-hours."]}}